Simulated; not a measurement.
{"molecule": "YI2", "what": "How yttrium diiodide ionises, takes up an electron and breaks into ions, in the gas", "formula": "I2Y", "about": "Each species is calculated as one molecule in vacuum, in its lowest form found. Molecules are chosen to fill series, and some have never been made.", "series": ["The ions of MI2, in the gas", "The ions of YX2, in the gas", "The ions of YIₙ, in the gas", "Ions by the loss of I from MI2, in the gas", "Ions by the loss of X from YX2, in the gas", "Ions by the loss of I from YIₙ, in the gas"], "method": {"program": "PySCF 2.15.1, with density fitting. Our own code converges most of its orbitals, by direct minimisation, moves the atoms, and does some of its sums in a faster order.", "structures": "Relaxed in ωB97X-D3(BJ) and def2-TZVP (def2-SVP on C and H past 12 atoms), with core potentials beyond Kr, and with diffuse s and p functions for an anion. Differences of its forces gave the harmonic vibrations. Hirshfeld's charges and spins rest on spherical, spin-restricted Hartree–Fock atoms in their ground configurations, with fractional fillings.", "search": "A neutral's shapes, conformers and spins were searched with the learned potential OrbMol-v2, and then with DFT. Each ion was relaxed in its likely spins, first in def2-SVP, from the neutral's structure, from forms that the potential proposed and, with up to 8 atoms, from stretched and bent ones. It's the lowest form that any start reached, even if its bonds changed. Other isomers weren't searched for, and may lie lower.", "energies": "Differences of single points on those structures, with all electrons and scalar relativity (X2C), in x2c-TZVPPall with diffuse s, p and d functions (on H, x2c-TZVPall with a diffuse s). Each electronic state is the lowest found in ωB97X-D3(BJ), and the other methods start from it. Open shells are unrestricted, and so is a singlet where that was found to lower it. The main method is ωB97M-V, whose VV10 term is added after convergence, and B2GP-PLYP is a double hybrid. Each species has the spin that is lowest in ωB97M-V, unless all three other functionals put another lower. PBE0, and r²SCAN more so, tend to spread a hole or an extra electron too widely, which makes such ions too stable. An anion counts only if it holds its electron, in ωB97M-V and at its own structure, since the energy of one that doesn't depends on the basis.", "CCSD(T)": "On BHandHLYP's determinant of the same state, in x2c-QZVPPall with diffuse s to f functions (on H, x2c-TZVPPall with diffuse s and p). The empty orbitals are cut to the natural ones with fillings over about 10⁻⁴, and MP2 adds the rest. The valence is correlated, with the outer core of groups 1 to 12 and the filled d shell of groups 13 and 14. It isn't extrapolated to a complete basis.", "shared_terms": "Every method's value includes the same spin–orbit shift, from two-component X2C with Boettger's screening, in a split-valence basis, with 30% exact and 70% non-collinear Slater exchange, whose spin part is scaled where a transition metal's spin would otherwise change. In tests that scaling itself lowered a state by up to 0.14 eV (2% of an ionisation energy), and which states had it isn't recorded. The shift can also miss much of a degenerate level's lowering, which matters most in small radicals of heavy metals. Adiabatic values and thresholds are for 0 K, with the same unscaled zero-point energies. Vertical ones have none. An affinity is positive where the anion lies below the neutral.", "neutrals_whose_search_was_refined_in_PBE0-D3(BJ)_in_dft": ["YI2", "YI"]}, "checks_against_measurements": ["On 24 measured vertical ionisation energies of transition metals' compounds (d⁰ and d¹⁰ halides and oxides, metallocenes and two carbonyls), ωB97M-V is off by a mean of 0.22 eV (2.3%), which passes the limit of 5% that was set beforehand, as do its trends. It had no case like this one, so this counts as unchecked.", "On 23 measured adiabatic ionisation energies of transition metals' compounds (small oxides, carbonyls, Cp compounds and three monofluorides), ωB97M-V is off by a mean of 0.22 eV (2.9%), which passes the limit of 5% that was set beforehand, as do its trends. It had no case like this one, so this counts as unchecked.", "On 36 measured adiabatic electron affinities of transition metals' compounds (mostly oxides and carbonyls, with only two halides), ωB97M-V is off by a mean of 0.20 eV (9.8%), which passes the limit of 12% that was set beforehand, as do its trends. It had no case like this one, so this counts as unchecked.", "On 14 measured vertical detachment energies (two thirds of them of metal halides' closed-shell anions), ωB97M-V is off by a mean of 0.13 eV (2.7%), but that is too few to judge. It gave no value for 1 more. Its mean signed error is -2.0%, and its largest is 0.22 eV. Its differences between related molecules are 17% off, and 5 of the 5 that are clearly not zero have the right sign. The other methods' mean errors are PBE0-D3(BJ) 11.1% on 14, r²SCAN-D4 15.0% on 14, B2GP-PLYP-D3(BJ) 5.4% on 14, CCSD(T) 1.2% on 14.", "On 16 measured thresholds of dissociative ionisation (of halomethanes, three hydrides and three carbonyls), ωB97M-V is off by a mean of 0.25 eV (2.1%), which passes the limit of 3% that was set beforehand, as do its trends. It had no case like this one, so this counts as unchecked.", "Vertical affinities and the other thresholds have no check of their own."], "check_of_the_search": "120 of these molecules, of up to 25 atoms, were drawn at random and calculated again from other starts, with twice the search. Of 63 main-group ones, 59 kept their ionisation energies and adiabatic affinity within 0.05 eV (about 0.5% of an ionisation energy), and in 1 a value changed by over 0.2 eV or only one search found the ion. Of 57 with a transition metal, 54 kept their ionisation energies and adiabatic affinity within 0.05 eV (about 0.5% of an ionisation energy), and in none a value changed by over 0.2 eV or only one search found the ion.", "check_in_a_second_code": "Psi4 1.11 repeated ωB97M-V's single points for 56 small molecules drawn at random, from its own first guess and with no search for the electronic state. Of 99 adiabatic ionisation energies and affinities, 88 agree within 0.02 eV (about 0.2% of an ionisation energy, or 1% of an affinity), and 9 differ by over 0.1 eV. In 8 of those Psi4's total energies are the higher, as they would be if it stopped in a higher state. The median difference is 0.3 meV. ", "doubts": ["ωB97X-D3(BJ)'s bonds from iodine to heavy atoms are often 1 to 2% shorter than PBE0-D3(BJ)'s, and probably too short and stiff. We estimate that this lowers every method's vertical affinity and detachment energy by about 0.05 eV for each iodine, and by up to 0.3 eV (10 to 17%) in SnI4.", "Some of these results are doubtful; see the notes after them."], "ionisation": {"vertical_ionisation_energy": {"eV": {"ωB97M-V": 6.53, "PBE0-D3(BJ)": 6.5, "r²SCAN-D4": 6.44, "B2GP-PLYP-D3(BJ)": 6.5, "CCSD(T)": 6.52}, "agreement": "They agree on its sign, and span 0.09 eV (1% of ωB97M-V's).", "of_which_eV": {"spin–orbit": -0.02}}, "adiabatic_ionisation_energy": {"eV": {"ωB97M-V": 6.49, "PBE0-D3(BJ)": 6.42, "r²SCAN-D4": 6.37, "B2GP-PLYP-D3(BJ)": 6.45, "CCSD(T)": 6.51}, "agreement": "They agree on its sign, and span 0.14 eV (2% of ωB97M-V's).", "of_which_eV": {"zero-point": 0.01, "spin–orbit": -0.01}}, "the_ion's_relaxation_from_the_neutral's_structure_in_ωB97M-V_eV": -0.05, "the_orbital_that_is_emptied_in_ωB97M-V": {"percent_on": {"Y 5s": 56, "Y 4d": 28, "beyond the free atoms' filled and partly filled shells": 14}, "rms_radius_Å": 1.9, "without_that_electron_it_is_a": "singlet"}}, "attachment": {"vertical_electron_affinity": {"eV": {"ωB97M-V": 1.57, "PBE0-D3(BJ)": 1.38, "r²SCAN-D4": 1.23, "B2GP-PLYP-D3(BJ)": 1.48, "CCSD(T)": 1.64}, "agreement": "They agree on its sign, and span 0.41 eV (26% of ωB97M-V's).", "of_which_eV": {"spin–orbit": -0.01}}, "adiabatic_electron_affinity": {"eV": {"ωB97M-V": 1.83, "PBE0-D3(BJ)": 1.58, "r²SCAN-D4": 1.41, "B2GP-PLYP-D3(BJ)": 1.71, "CCSD(T)": 1.85}, "agreement": "They agree on its sign, and span 0.44 eV (24% of ωB97M-V's).", "of_which_eV": {"zero-point": 0.0, "spin–orbit": -0.01}}, "anion's_vertical_detachment_energy": {"eV": {"ωB97M-V": 1.81, "PBE0-D3(BJ)": 1.58, "r²SCAN-D4": 1.44, "B2GP-PLYP-D3(BJ)": 1.67, "CCSD(T)": 1.79}, "agreement": "They agree on its sign, and span 0.37 eV (20% of ωB97M-V's).", "of_which_eV": {"spin–orbit": -0.01}}, "the_ion's_relaxation_from_the_neutral's_structure_in_ωB97M-V_eV": -0.26, "the_extra_electron's_orbital_in_the_relaxed_anion_in_ωB97M-V": {"percent_on": {"Y 5s": 62, "Y 4d": 29, "beyond the free atoms' filled and partly filled shells": 8}, "rms_radius_Å": 2.3, "without_that_electron_it_is_a": "doublet"}}, "breaking": {"a_threshold_is": "The least energy that an electron has to bring, for two parts at rest in their lowest forms. An ion can appear later than that, since no barrier or rate of breaking is calculated, and attachment happens only at the molecule's resonances, which aren't calculated either. A negative threshold means that the step gives out energy. To break a bond into neutrals or an ion pair, an electron usually has to excite the molecule first, which can take several eV more than the energy given. Only the breaks that are listed were calculated, and another, such as one within a ligand or the loss of H2 or HX, may need less.", "breaks": [{"parts": [{"species": "YI", "name": "yttrium monoiodide", "spins": {"YI": "singlet", "YI⁺": "doublet", "YI⁻": "doublet"}, "in_ωB97M-V_eV": {"adiabatic ionisation energy": 6.47, "adiabatic electron affinity": 0.77}}, {"species": "I", "name": "iodine atom", "spins": {"I": "doublet", "I⁺": "triplet", "I⁻": "singlet"}, "in_ωB97M-V_eV": {"adiabatic ionisation energy": 10.32, "adiabatic electron affinity": 2.92}}], "thresholds": [{"bond dissociation energy at 0 K": "YI2 → YI + I", "eV": {"ωB97M-V": 3.44, "PBE0-D3(BJ)": 3.79, "r²SCAN-D4": 4.01, "B2GP-PLYP-D3(BJ)": 3.71, "CCSD(T)": 3.42}, "agreement": "They agree on its sign, and span 0.59 eV (17% of ωB97M-V's).", "of_which_eV": {"zero-point": -0.02, "spin–orbit": -0.29}}, {"dissociative ionisation": "e⁻ + YI2 → YI⁺ + I + 2 e⁻", "eV": {"ωB97M-V": 9.91, "PBE0-D3(BJ)": 10.0, "r²SCAN-D4": 9.99, "B2GP-PLYP-D3(BJ)": 10.07, "CCSD(T)": 9.95}, "agreement": "They agree on its sign, and span 0.16 eV (2% of ωB97M-V's).", "of_which_eV": {"zero-point": -0.01, "spin–orbit": -0.3}, "dissociation_energy_of_YI2⁺_into_these_in_ωB97M-V_eV": 3.42}, {"dissociative ionisation": "e⁻ + YI2 → YI + I⁺ + 2 e⁻", "eV": {"ωB97M-V": 13.76, "PBE0-D3(BJ)": 14.15, "r²SCAN-D4": 14.39, "B2GP-PLYP-D3(BJ)": 13.98, "CCSD(T)": 13.68}, "agreement": "They agree on its sign, and span 0.71 eV (5% of ωB97M-V's).", "of_which_eV": {"zero-point": -0.02, "spin–orbit": -0.5}, "dissociation_energy_of_YI2⁺_into_these_in_ωB97M-V_eV": 7.27}, {"dissociative attachment": "e⁻ + YI2 → YI⁻ + I", "eV": {"ωB97M-V": 2.67, "PBE0-D3(BJ)": 2.8, "r²SCAN-D4": 2.75, "B2GP-PLYP-D3(BJ)": 3.0, "CCSD(T)": 2.61}, "agreement": "They agree on its sign, and span 0.39 eV (15% of ωB97M-V's).", "of_which_eV": {"zero-point": -0.02, "spin–orbit": -0.33}, "dissociation_energy_of_YI2⁻_into_these_in_ωB97M-V_eV": 4.5}, {"dissociative attachment": "e⁻ + YI2 → YI + I⁻", "eV": {"ωB97M-V": 0.51, "PBE0-D3(BJ)": 0.82, "r²SCAN-D4": 1.0, "B2GP-PLYP-D3(BJ)": 0.8, "CCSD(T)": 0.49}, "agreement": "They agree on its sign, and span 0.51 eV (100% of ωB97M-V's).", "of_which_eV": {"zero-point": -0.02, "spin–orbit": 0.02}, "dissociation_energy_of_YI2⁻_into_these_in_ωB97M-V_eV": 2.34}, {"ion pair": "e⁻ + YI2 → YI⁺ + I⁻ + e⁻", "eV": {"ωB97M-V": 6.98, "PBE0-D3(BJ)": 7.03, "r²SCAN-D4": 6.99, "B2GP-PLYP-D3(BJ)": 7.16, "CCSD(T)": 7.01}, "agreement": "They agree on its sign, and span 0.18 eV (3% of ωB97M-V's).", "of_which_eV": {"zero-point": -0.01, "spin–orbit": 0.01}}]}], "notes": ["In ωB97M-V the lowest dissociative ionisation here is e⁻ + YI2 → YI⁺ + I + 2 e⁻, at 9.91 eV. It's the lowest in the other methods too.", "In ωB97M-V the lowest dissociative attachment here is e⁻ + YI2 → YI + I⁻, at 0.51 eV. It's the lowest in the other methods too."]}, "structures": [{"species": "YI2", "spin": "doublet", "⟨S²⟩_in_ωB97M-V": 0.75, "in_ωB97X-D3(BJ)": {"parts": [{"part": "Y", "count": 1, "Hirshfeld_charge_e": 0.49, "Hirshfeld_spin": 0.93}, {"part": "I", "count": 2, "distances_Å": {"Y–I": 2.738}, "Hirshfeld_charge_e": -0.24, "Hirshfeld_spin": 0.03}], "angles_degrees": {"I–Y–I": [138]}, "zero_point_energy_eV": 0.03, "harmonic_wavenumbers_cm⁻¹": "28 188 275", "atoms_Å": "Y 0.000 0.000 0.000; I 2.655 0.275 0.608; I -1.893 1.294 -1.496"}}, {"species": "YI2⁺", "spin": "singlet", "spins_relaxed": ["singlet", "triplet"], "starts_relaxed": {"by the learned potential": 22, "by DFT": 8}, "in_ωB97X-D3(BJ)": {"parts": [{"part": "Y", "count": 1, "Hirshfeld_charge_e": 1.07}, {"part": "I", "count": 2, "distances_Å": {"Y–I": 2.653}, "Hirshfeld_charge_e": -0.04}], "angles_degrees": {"I–Y–I": [114]}, "zero_point_energy_eV": 0.037, "harmonic_wavenumbers_cm⁻¹": "43 256 303", "atoms_Å": "Y 0.000 0.000 0.000; I 2.613 0.458 -0.013; I -1.331 1.341 -1.863"}}, {"species": "YI2⁻", "spin": "singlet", "spins_relaxed": ["singlet", "triplet"], "starts_relaxed": {"by the learned potential": 36, "by DFT": 14}, "in_ωB97X-D3(BJ)": {"parts": [{"part": "Y", "count": 1, "Hirshfeld_charge_e": -0.16}, {"part": "I", "count": 2, "distances_Å": {"Y–I": 2.81}, "Hirshfeld_charge_e": -0.42}], "angles_degrees": {"I–Y–I": [180]}, "zero_point_energy_eV": 0.026, "harmonic_wavenumbers_cm⁻¹": "17 23 134 241", "atoms_Å": "Y 0.000 0.000 0.000; I 2.498 -0.559 1.158; I -2.498 0.558 -1.157"}}], "notes_on_the_results": {"doubts": ["The spin–orbit shift, which is only rough for a transition metal's ions, is 0.50 eV for e⁻ + YI2 → YI + I⁺ + 2 e⁻ (and over 0.3 eV for 1 more threshold).", "In the reference determinant of B2GP-PLYP-D3(BJ), YI⁻ is a mixture of spins (⟨S²⟩ is 0.93, against 0.75 for a pure doublet), which makes B2GP-PLYP-D3(BJ) less sure."]}, "run_times": ["ωB97X-D3(BJ) relaxations of a neutral species, with its vibrations, and its single points in four functionals and with spin–orbit coupling, and its ions at that structure, its Hartree–Fock orbitals and its dipole in small fields, in PySCF, 3 runs (1 to 3 atoms): 43 to 429 s each on 4 vCPUs (AMD EPYC, Intel Xeon).", "CCSD(T) in a quadruple-zeta basis, in PySCF, 3 runs (3 atoms): 54 to 316 s each on 8 vCPUs (AMD EPYC).", "search over the ions' shapes, conformers and spins, with the learned potential OrbMol-v2 (3 atoms): 20 s on 4 vCPUs (AMD EPYC).", "ωB97X-D3(BJ) relaxations of a cation, with its vibrations, and its single points in four functionals and with spin–orbit coupling, in PySCF, 3 runs (1 to 3 atoms): 61 to 234 s each on 4 vCPUs (AMD EPYC).", "ωB97X-D3(BJ) relaxations of an anion, with its vibrations, and its single points in four functionals and with spin–orbit coupling, in PySCF, 3 runs (1 to 3 atoms): 39 to 696 s each on 4 vCPUs (AMD EPYC).", "CCSD(T) in a quadruple-zeta basis, in PySCF, 6 runs (1 to 2 atoms): 11 to 149 s each on 4 vCPUs (AMD EPYC)."]}